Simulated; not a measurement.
{"formula": "NaUSn2S6", "space_group": "R3", "property": "magnetic ground state among collinear orders", "method": {"name": "r²SCAN+rVV10", "program": "dft", "known_error": "On compounds of Ce, Yb and the actinides in our tests, it told rightly whether a magnet has a net moment or is an antiferromagnet in 29 of 41, and gave moments to 30 of 43 that have no magnetic order. Its competing phases and elements may have used any of our builds. Put on one zero, their energies agreed within 0.13 meV per atom in nine of ten, but about one magnetic run in fifty ended in another state."}, "notes": ["The moments are spins alone, and a site's is that within a sphere whose radius is about 0.4 of its atom's shortest bond.", "A label such as S1 counts that element's sites, in the structure's order.", "The values with spin–orbit coupling rest on a further run, with no atom moved and the spins started along c. All the others leave it out. A small change in an actinide's spin doesn't show that the coupling matters little.", "A partly filled 5f shell has several states in r²SCAN, and a calculation can end in one that is up to 0.1 eV per atom above the lowest, with another gap and another ranking of the magnetic orders.", "The moments on uranium are the spins alone, without the orbital moment, which opposes the spin and is usually as large or larger. The real moments on uranium, and their order, may be quite different, or they may vanish.", "r²SCAN puts the filled 5f levels of uranium too high and the empty ones too low, so the real gap may be much wider than r²SCAN's."], "caution": "Some of these results are doubtful; see the notes after them.", "values": {"magnetic_order": "ferromagnetic", "kind_of_order_is_decided_in_this_method": false, "net_moment_μB_per_formula_unit": 1.0, "magnetisation_T": 0.047, "site_moments_μB": {"U": 1.24, "S1": -0.05, "S2": -0.05}, "with_spin_orbit": {"sizes_of_spin_moments_μB": {"U": 1.12}, "net_spin_moment_μB_per_formula_unit": 0.93}, "without_it_on_the_same_k_points": {"sizes_of_spin_moments_μB": {"U": 1.24}, "net_spin_moment_μB_per_formula_unit": 1.0}, "list_of_orders": [{"order": "spins opposed in 2/3 of the U–U pairs at 6.67 Å and 1/3 at 7.52 Å", "energy_meV_per_magnetic_atom": 0.0}, {"order": "parallel spins", "energy_meV_per_magnetic_atom": 0}, {"order": "spins opposed in 2/3 of the U–U pairs at 6.67 Å and 2/3 at 7.52 Å", "energy_meV_per_magnetic_atom": 0.5}, {"order": "spins opposed in none of the U–U pairs at 6.67 Å and all at 7.52 Å", "energy_meV_per_magnetic_atom": 1.9}]}, "structure": {"cell": {"a": 6.668, "c": 19.377}, "sites": [["Na", "3a", 0, 0, 0], ["U", "3a", 0, 0, 0.4832], ["Sn", "3a", 0, 0, 0.2853], ["Sn", "3a", 0, 0, 0.8043], ["S", "9b", 0.0039, 0.6353, 0.0682], ["S", "9b", 0.0388, 0.3498, 0.5579]], "relaxed_in": "r²SCAN+rVV10", "starting_structure": "a calculated one from the Alexandria database"}, "ground_state": {"method": "r²SCAN+rVV10", "program": "dft", "energy_above_hull_meV_per_atom": 121}, "notes_on_the_results": {"notes": ["By their coarse meshes of k-points, the list's energies can be several meV off.", "The magnetic order is undecided, since the lowest states are too close to rank with confidence. One of them has opposed spins and no net moment, and the values are for another.", "This is the lowest state found from five collinear starts. The list's distances and energies, per U, are from rougher runs with fewer k-points, on the structure relaxed from parallel spins. With the full k-points, and relaxed only where that promised a gain, the best other state lies within 0.1 meV per U of it. The gap depends on the order: in r²SCAN+rVV10 and on the same k-points, another state, with opposed spins and no net moment, has a gap that is 0.08 eV wider. The list leaves out the state without moments, which lies at +646."]}}